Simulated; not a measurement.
{"formula": "NiCu4Zn3", "space_group": "C2/m", "property": "electric field gradients and quadrupole couplings", "method": {"name": "r²SCAN", "program": "our DFT code", "known_error": "In our tests on 74 crystals, 83 quadrupole couplings of various elements lay typically 10% from the measured ones, and within 25% four times in five, though small ones can be far off."}, "notes": ["The gradients are for atoms at rest. Vzz is the tensor's principal value of largest size. A coupling is the size of eQVzz/h, for the isotope's tabulated quadrupole moment Q (Stone, IAEA, INDC(NDS)-0833, 2021). A site's number counts its element's sites in the structure's order.", "The gradient at Ni is less sure than the known error says. In our repeats of gradients over 0.3 × 10²¹ V/m² that passed our other checks, our DFT code's and VASP's sizes differed by over a quarter at 17 of 48 sites of Ni and 12 of 44 of Ir, against 4% of all others."], "caution": "Some of these results are doubtful; see the notes after them.", "values": {"sites": {"Ni": {"Vzz_1e21_V_per_m2": 1.46, "asymmetry": 0.77, "isotope": "61Ni", "quadrupole_coupling_size_MHz": 5.7, "highest_NQR_line_MHz": 3.12}, "Cu1": {"Vzz_1e21_V_per_m2": 1.62, "asymmetry": 0.63, "Vzz_axis": "towards a neighbouring Zn", "isotope": "63Cu", "quadrupole_coupling_size_MHz": 8.6, "highest_NQR_line_MHz": 4.58}, "Cu2": {"Vzz_1e21_V_per_m2": 1.33, "asymmetry": 0.0, "Vzz_axis": "towards a neighbouring Zn", "isotope": "63Cu", "quadrupole_coupling_size_MHz": 7.08, "highest_NQR_line_MHz": 3.54}, "Zn1": {"Vzz_1e21_V_per_m2": -2.69, "asymmetry": 0.4, "isotope": "67Zn", "quadrupole_coupling_size_MHz": 7.94, "highest_NQR_line_MHz": 2.31}, "Zn2": {"Vzz_1e21_V_per_m2": -1.3, "asymmetry": 0.04, "isotope": "67Zn", "quadrupole_coupling_size_MHz": 3.84, "highest_NQR_line_MHz": 1.15}}}, "structure": {"cell": {"a": 17.27, "b": 2.603, "c": 4.414, "beta": 104.74}, "sites": [["Ni", "2a", 0, 0, 0], ["Cu", "4i", 0.1234, 0, 0.4623], ["Cu", "4i", 0.3774, 0, 0.0305], ["Zn", "2d", 0, 0.5, 0.5], ["Zn", "4i", 0.2508, 0, 0.2499]], "relaxed_in": "r²SCAN", "starting_structure": "a calculated one from the Alexandria database"}, "ground_state": {"method": "r²SCAN", "program": "our DFT code", "energy_above_hull_meV_per_atom": 58, "magnetic_order": "none"}, "notes_on_the_results": {"notes": ["By Löwdin's projections, Cu1's d orbitals hold 9.81 electrons, and dxy + dx²−y² − (dxz + dyz)/2 − dz² is 0.00, with z along the axis of Vzz; Cu2's d orbitals hold 9.80 electrons, and dxy + dx²−y² − (dxz + dyz)/2 − dz² is 0.00, with z along the axis of Vzz. These counts move charge from anions to cations, so they compare only between sites with like neighbours, and to about 0.03 electron. A positive imbalance makes Vzz more positive, but uneven p orbitals, which aren't counted, often outweigh it.", "At Ni, Zn1 and Zn2, a coarser mesh of k-points may change the gradient by up to a quarter, or by 0.04 × 10²¹ V/m² where it is small.", "The remaining notes are on the crystal's structure and ground state.", "Another structure of this formula, one from Alexandria in space group Immm, lies 54 meV per atom below the crystal."]}, "run_times": {"this_property": ["Our DFT code, r²SCAN single point with electric field gradients, 2 runs (8 atoms): 20 s (1,875 k-points) and 50 s (4,480 k-points) on 16 vCPUs.", "Our DFT code, r²SCAN single point (8 atoms, 960 k-points): 13 s on 16 vCPUs (AMD EPYC).", "Together these used 22 vCPU-minutes."]}}